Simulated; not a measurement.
{"formula": "Rh6Ga5", "space_group": "Immm", "property": "optical response and colour of a metal", "method": {"name": "r²SCAN", "program": "dft", "known_error": "In our tests on 21 metals, its reflectance near 633 nm missed the measured one by 4 percentage points in the median, but by 19 to 28 in copper, TiN and AuAl₂, and in an earlier test by 38 in VN."}, "notes": ["The spectrum is that of independent particles, without local fields or spin–orbit coupling. The free electrons' damping isn't calculated, but taken as 0.1 eV. The transitions between bands are smeared by 0.1 eV, and their lifetimes, which would smooth peaks and dips, are left out.", "A reflectance is a flat surface's at normal incidence, and the colour is that of its mirror reflection in daylight. They and ε are means over polarisations. The film is free-standing and has that mean ε, and the sunlight is AM1.5G. The sphere is far smaller than the wavelength, and a value for a range is a mean over photon energy.", "The lowest plasmon is taken as the first energy at which ε₁ rises through zero with an ε₂ under 2, or under 5 if that zero is sharp. The strongest peak of energy loss can lie far higher. Over 8 eV ε₁ often grazes zero, so the plasmon can be many eV wide, and another zero could have counted. Its energy hasn't been tested against measurement."], "structure": {"cell": {"a": 4.184, "b": 5.918, "c": 12.565}, "sites": [["Rh", "4g", 0, 0.2498, 0], ["Rh", "8l", 0, 0.25, 0.3325], ["Ga", "2b", 0, 0.5, 0.5], ["Ga", "4i", 0, 0, 0.1663], ["Ga", "4j", 0.5, 0, 0.339]], "relaxed_in": "r²SCAN", "starting_structure": "a calculated one from the Alexandria database"}, "values": {"unscreened_plasma_energy_of_free_electrons_eV": 5.62, "least_unscreened_plasma_energy_over_polarisations_eV": 5.54, "polarisation_of_plasmon_and_onset": "none, as they are those of the mean ε", "lowest_plasmon_eV": 19.82, "interband_onset_eV": null, "reflectance_percent": {"450 nm": 45, "550 nm": 47, "633 nm": 51, "650 nm": 51}, "permittivity_at_633_nm": {"ε1": -0.38, "ε2": 16}, "interband_ε2": {"0.5 eV": 24, "0.75 eV": 20, "1 eV": 18, "1.25 eV": 15, "1.5 eV": 16, "2 eV": 16, "3 eV": 13, "5 eV": 6.0}, "plasmonic_quality_−ε1/ε2_at_633_nm": 0.02, "colour_CIELAB": {"L*": 75, "a*": 2, "b*": 2, "C*": 3}, "sunlight_absorbed_by_an_opaque_piece_percent": 43, "daylight_through_a_10_nm_film_percent": 30, "width_of_hyperbolic_range_eV": 0.0, "absorption_of_a_small_sphere_in_water_um2_per_um3": {"400 to 700 nm": 17, "700 to 1350 nm": 7.5}, "mean_interband_ε2_from_800_to_2500_nm": 18}, "ground_state": {"method": "r²SCAN", "program": "dft", "energy_above_hull_meV_per_atom": 8, "magnetic_order": "none"}, "notes_on_the_results": {"notes": ["The free electrons' plasma energy is 5.62 eV (5.6 along a, 5.7 along b and 5.5 along c). The mean ε₁ first rises through zero at 2.20 eV, but with an ε₂ of 14 that is too damped to count as a plasmon. The lowest zero that is sharp, or has little loss, is the plasmon at 19.82 eV.", "The mean ε₂ of the transitions between bands is already over 1 at 0.3 eV, the lowest energy that is looked at, so no onset is given. A clear window, in which it stays under 1 just above the plasmon, is looked for only where the plasmon lies under 5 eV.", "At 633 nm, by axis, ε is −1.2 + 16i along a, 1.3 + 17i along b and −1.2 + 16i along c. Depending on the polarisation, it reflects 52% along a, 50% along b and 52% along c, a contrast of 2 points.", "The absorption of a small sphere of it in water has no strong, clear peak between 0.5 and 5 eV, but rises to 62 μm² per μm³ by 5 eV. The sphere's plasmon needs ε₁ near −3.5 and a small ε₂.", "From 4.36 eV to 5.01 eV, ε₁ is negative for one polarisation and positive for another, and that is the widest of several such stretches. But to count as hyperbolic it has to be larger in size than ε₂ in both, and no such range is 0.05 eV wide. Within that stretch it comes nearest at 4.74 eV, where ε is −0.82 + 6.2i along a, 0.85 + 6.5i along b and 0.10 + 6.4i along c."]}, "run_times": {"this_property": ["r²SCAN single point with independent-particle optics (11 atoms, 432 k-points, 164 bands, k·p interpolation between the k-points): 4.1 min on 4 vCPUs (AMD EPYC)."]}}